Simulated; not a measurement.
{"material": "amorphous C₈₆Si₁₄ at 2.737 g/cm³", "family": "covalent amorphous films", "design": {"base": "C", "second": "Si", "second_percent": 14, "third": null, "third_percent": 0, "fourth": null, "fourth_percent": 0, "packing": 89}, "nominal_atomic_percent": {"C": 86.0, "Si": 14.0}, "method": "One cell of this glass, which learned potentials quenched from the melt and DFT then relaxed. One cell's values scatter about the glass's. Springs hindered gas molecules from forming while it was hot, and where there is Si they also hinder any O from bonding to C or H. The density is an input. So fast a quench leaves far more dangling bonds than a real film has, and the composition may really crystallise or unmix. VASP then calculated the cells in r²SCAN+rVV10 at one k-point, without spin. A cell counts as relaxed if no force is over 0.15 eV/Å. A learned potential proposes how the ions follow a strain or a field, and directions in which it slides are pinned. That can leave one cell's modulus a fifth too high. The moduli are Voigt's averages, an upper bound. Neighbours are counted within 0.4 Å of the sum of their covalent radii but not across four-membered rings, and their means are over the atoms other than hydrogen. The mean bond length averages each kind of bond's median, and leaves out bonds to hydrogen. The formation energy is from the elements' crystals and molecules, whose runs had their own cutoff and k-meshes, with no correction. The electrons' responses are plain r²SCAN's. The spectrum is of independent electrons on a finer mesh, with the empty bands raised by HSE06's shift. The index is at 633 nm, from ε∞ in a finite field, with that spectrum's dispersion. A defect's absorption can pull a cell's index below √ε∞.", "check_against_measurements": {"summary": "Against measurements on deposited films, at their measured densities, this method's mean error, and its root-mean-square error in a change, were: Young's modulus 15% high and 31% (9 cases, and 4 with no value); index 31% high and 76% (10 cases, and 7 with no value); dielectric constant κ 4% low and 23% (13 cases, and 1 with no value). Over amorphous materials of all sorts, they were 1% high and 2% for 50 bond lengths, and 1% high and 13% for 53 coordination numbers. The index did no better than predicting no change. No formation energy or thermal conductivity was compared.", "properties": {"Young's modulus": {"bar": "missed, with an error in a change of 31%, against a bar of 22% and 143% for predicting no change", "least_change_taken_as_resolved": "37%"}, "dielectric constant κ": {"bar": "missed, with an error in a change of 23%, against a bar of 15% and 40% for predicting no change", "least_change_taken_as_resolved": "27%"}, "mean bond length": {"bar": "missed, with an error in a change of 2.7% among films, against a bar of 2% and 22% for predicting no change", "least_change_taken_as_resolved": "4%"}, "mean coordination number": {"bar": "missed, with an error in a change of 13% (15% among films), against a bar of 10% and 69% for predicting no change", "least_change_taken_as_resolved": "17%"}}, "failed": {"refractive index": "an error in a change of 76%, against a bar of 3.5% and 18% for predicting no change"}}, "atoms_in_the_cell": {"C": 86, "Si": 14}, "density_g_per_cm3": 2.737, "youngs_modulus_gpa": 321.727, "mean_coordination": 3.44, "mean_bond_length_angstrom": 1.611, "formation_energy_ev_per_atom": 0.603, "pressure_gpa": 6.22, "bulk_modulus_gpa": 198.755, "shear_modulus_gpa": 130.76, "failures": [], "structure_from_the_learned_potential": {"cubic_cell_side_angstrom": 9.529, "positions_angstrom": {"C": [[3.24, 4.311, 8.836], [5.494, 3.754, 6.585], [0.932, 4.311, 3.168], [1.743, 7.042, 9.449], [5.453, 4.031, 4.132], [5.499, 3.163, 5.265], [5.991, 1.736, 4.977], [8.5, 0.275, 4.333], [8.816, 9.304, 6.652], [1.318, 2.086, 9.155], [2.374, 1.557, 4.732], [6.026, 2.972, 7.742], [6.551, 0.756, 1.203], [6.971, 1.335, 5.929], [1.793, 3.801, 2.168], [8.035, 0.437, 5.622], [1.713, 9.045, 2.099], [1.41, 6.154, 6.826], [6.579, 7.978, 9.129], [0.899, 7.936, 8.647], [4.234, 0.543, 3.278], [3.358, 6.258, 3.609], [0.908, 7.531, 7.325], [2.726, 1.926, 9.151], [7.447, 0.852, 8.415], [2.744, 8.334, 2.602], [2.495, 1.965, 6.096], [1.33, 6.231, 0.962], [6.458, 8.228, 2.754], [0.702, 8.254, 5.018], [0.662, 3.558, 5.67], [8.904, 5.739, 4.195], [5.377, 5.68, 9.374], [3.538, 9.435, 5.634], [4.144, 8.735, 2.324], [4.778, 2.258, 8.163], [2.47, 7.31, 3.501], [0.18, 6.267, 1.895], [4.485, 0.964, 7.492], [7.724, 6.491, 3.99], [5.37, 9.368, 7.5], [4.265, 9.129, 0.697], [3.106, 5.569, 4.824], [1.855, 3.15, 6.456], [3.421, 0.943, 6.62], [4.138, 5.458, 8.462], [7.58, 7.258, 2.822], [5.187, 7.767, 2.8], [4.224, 8.21, 5.85], [0.844, 3.352, 4.23], [3.166, 0.771, 0.531], [9.26, 8.84, 9.04], [2.256, 6.472, 5.623], [0.24, 5.493, 3.094], [4.18, 7.775, 9.429], [5.629, 0.998, 3.69], [5.377, 5.564, 4.394], [7.776, 1.267, 0.332], [9.058, 0.516, 0.682], [5.612, 0.219, 0.4], [7.15, 1.973, 7.324], [8.569, 9.515, 7.971], [6.622, 0.346, 2.7], [5.351, 8.244, 6.694], [1.892, 0.385, 1.044], [1.708, 2.324, 3.837], [3.682, 6.941, 5.795], [4.367, 5.654, 5.585], [0.38, 3.171, 8.649], [8.537, 7.062, 1.766], [3.259, 0.507, 4.412], [3.223, 6.878, 9.032], [8.993, 0.261, 2.098], [5.5, 7.164, 9.303], [3.676, 2.88, 8.71], [4.923, 5.114, 6.848], [0.283, 8.337, 6.339], [0.112, 9.062, 4.082], [8.012, 0.799, 3.044], [1.666, 7.365, 4.637], [0.854, 1.096, 0.484], [4.767, 6.338, 3.166], [6.691, 6.044, 4.924], [6.254, 9.386, 8.638], [2.272, 2.59, 2.58], [0.465, 9.161, 2.733]], "Si": [[8.217, 7.367, 9.517], [8.135, 5.749, 7.793], [2.615, 4.904, 1.048], [3.816, 1.867, 1.998], [6.336, 6.597, 6.678], [8.422, 3.144, 0.519], [7.457, 4.218, 4.813], [7.969, 2.821, 2.844], [6.74, 4.34, 8.94], [5.65, 3.267, 2.429], [8.76, 3.095, 7.022], [1.719, 4.407, 7.818], [4.802, 5.222, 1.602], [9.477, 5.317, 5.952]]}}, "structure_relaxed_by_dft": {"cubic_cell_side_angstrom": 9.529, "positions_angstrom": {"C": [[3.247, 4.317, 8.822], [5.477, 3.752, 6.614], [0.909, 4.277, 3.101], [1.733, 7.057, 9.433], [5.465, 4.039, 4.158], [5.448, 3.156, 5.312], [5.978, 1.735, 4.98], [8.506, 0.276, 4.33], [8.844, 9.337, 6.646], [1.295, 2.094, 9.153], [2.404, 1.574, 4.738], [6.004, 2.956, 7.765], [6.536, 0.76, 1.215], [6.986, 1.341, 5.93], [1.785, 3.775, 2.102], [8.052, 0.465, 5.621], [1.718, 9.026, 2.091], [1.413, 6.191, 6.806], [6.582, 7.96, 9.079], [0.908, 7.958, 8.63], [4.233, 0.533, 3.268], [3.36, 6.205, 3.609], [0.944, 7.562, 7.31], [2.699, 1.924, 9.128], [7.444, 0.854, 8.411], [2.747, 8.306, 2.579], [2.455, 1.935, 6.111], [1.327, 6.239, 0.947], [6.462, 8.246, 2.773], [0.719, 8.251, 5.009], [0.774, 3.652, 5.605], [8.854, 5.643, 4.157], [5.386, 5.672, 9.392], [3.527, 9.438, 5.633], [4.153, 8.736, 2.32], [4.751, 2.246, 8.172], [2.468, 7.264, 3.465], [0.175, 6.275, 1.884], [4.453, 0.959, 7.509], [7.728, 6.492, 4.003], [5.371, 9.37, 7.494], [4.269, 9.135, 0.7], [3.101, 5.501, 4.809], [1.779, 3.107, 6.48], [3.373, 0.929, 6.649], [4.168, 5.433, 8.408], [7.59, 7.273, 2.855], [5.19, 7.766, 2.792], [4.22, 8.213, 5.852], [0.881, 3.363, 4.197], [3.172, 0.796, 0.54], [9.26, 8.842, 9.036], [2.269, 6.468, 5.604], [0.229, 5.464, 3.065], [4.175, 7.788, 9.412], [5.628, 0.985, 3.716], [5.392, 5.58, 4.423], [7.772, 1.281, 0.332], [9.053, 0.504, 0.674], [5.615, 0.21, 0.402], [7.132, 1.968, 7.33], [8.57, 9.521, 7.964], [6.629, 0.318, 2.716], [5.378, 8.269, 6.667], [1.894, 0.392, 1.05], [1.78, 2.355, 3.822], [3.687, 6.96, 5.812], [4.375, 5.678, 5.602], [0.341, 3.212, 8.714], [8.524, 7.048, 1.765], [3.271, 0.5, 4.417], [3.206, 6.918, 9.006], [8.986, 0.241, 2.092], [5.505, 7.164, 9.293], [3.655, 2.882, 8.703], [4.938, 5.162, 6.888], [0.318, 8.377, 6.326], [0.118, 9.059, 4.074], [8.019, 0.797, 3.047], [1.685, 7.354, 4.618], [0.851, 1.085, 0.485], [4.789, 6.33, 3.179], [6.714, 6.031, 4.966], [6.254, 9.379, 8.642], [2.313, 2.604, 2.551], [0.46, 9.135, 2.723]], "Si": [[8.209, 7.353, 9.516], [8.14, 5.722, 7.809], [2.619, 4.913, 1.03], [3.838, 1.869, 2.005], [6.332, 6.605, 6.697], [8.408, 3.142, 0.567], [7.459, 4.165, 4.83], [7.984, 2.79, 2.874], [6.729, 4.31, 8.975], [5.651, 3.271, 2.457], [8.641, 3.209, 7.012], [1.675, 4.376, 7.849], [4.809, 5.221, 1.617], [9.506, 5.336, 5.938]]}}, "run_times": ["melt and quenches on learned NEPs in LAMMPS, and an anneal on PET-MAD-S 1.6, 6 runs (100 atoms): 5,514 to 5,701 s each on 4 vCPUs (AMD EPYC).", "r²SCAN+rVV10 relaxation in VASP, 4 runs (100 atoms): 278 to 450 s each on 16 vCPUs (AMD EPYC, Intel Xeon).", "r²SCAN response to a field in VASP, with no result: 3,180 s on 16 vCPUs (AMD EPYC).", "r²SCAN+rVV10 elastic constants in VASP, 4 runs (100 atoms): 402 to 985 s each on 16 vCPUs (AMD EPYC, Intel Xeon).", "HSE06 levels in VASP, 2 runs (100 atoms): 69 to 168 s each on 16 vCPUs (AMD EPYC, Intel Xeon).", "r²SCAN optical spectrum in VASP, 2 runs (100 atoms): 217 to 312 s each on 16 vCPUs (AMD EPYC).", "r²SCAN response to a field in VASP (100 atoms): 1,016 s on 16 vCPUs (Intel Xeon).", "r²SCAN+rVV10 force constants in VASP (100 atoms): 995 s on 16 vCPUs (AMD EPYC)."]}